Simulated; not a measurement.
{"formula": "Y3NiSn3Ge2", "space_group": "P-62m", "property": "relaxed structure and formation energy", "method": {"name": "r²SCAN", "program": "dft", "known_error": "On alloys and other crystals with few anions or none in our tests, it missed measured formation enthalpies by 0.05 eV per atom and volumes by 1.5% on average. Its competing phases and elements may have used any of our builds. Put on one zero, their energies agreed within 0.13 meV per atom in nine of ten, but about one magnetic run in fifty ended in another state."}, "notes": ["A learned potential took the relaxation's first steps, and DFT finished it. No distortion of lower symmetry was looked for, except any that an order of spins or orbitals brings, so the crystal may be unstable against one.", "The values with spin–orbit coupling rest on a further run, with no atom moved. All the others leave it out.", "The hull is built from a list of measured and predicted phases of these elements, in the same method. Most of those were relaxed by a learned potential and then loosely by DFT, which in a few left the potential's cell as it was.", "In our tests the cohesive energies of 22 transition metals missed by 0.4 eV per atom on average, and a compound carries its elements' errors in proportion.", "The states at the Fermi level are averaged over about 0.1 eV.", "Our list of phases has no other structure of this formula, so none was compared.", "r²SCAN puts grey tin, the reference for Sn, about 0.1 eV per atom too far below white tin, the metal (against the real difference in Mehl et al., arXiv:2010.07168). So a metal's formation energy can be about 0.1 eV too high for each Sn atom, as our fit to measured intermetallics also finds, with a wide scatter. That changes its energy above the hull only where elemental Sn is a competing phase."], "structure": {"cell": {"a": 7.473, "c": 4.126}, "sites": [["Y", "3f", 0.3972, 0, 0], ["Ni", "1a", 0, 0, 0], ["Sn", "3g", 0.7607, 0, 0.5], ["Ge", "2d", "1/3", "2/3", 0.5]], "relaxed_in": "r²SCAN", "before_relaxation": {"source": "a calculated one from the Alexandria database", "space_group": "P-62m", "cell": {"a": 7.543, "c": 4.134}, "sites": [["Y", "3f", 0.3983, 0, 0], ["Ni", "1a", 0, 0, 0], ["Sn", "3g", 0.7597, 0, 0.5], ["Ge", "2d", "1/3", "2/3", 0.5]]}}, "values": {"formation_energy_eV_per_atom": -0.628, "energy_above_hull_meV_per_atom": 108, "cohesive_energy_eV_per_atom": 4.47, "band_gap_eV": 0.0, "states_at_fermi_level_per_eV_per_atom": 0.55, "unenhanced_sommerfeld_coefficient_mJ_per_K2_per_mol_of_atoms": 1.3, "density_g_per_cm3": 6.88, "volume_Å3_per_atom": 22.17, "magnetic_order": "none", "formation_energy_with_spin_orbit_eV_per_atom": -0.627, "band_gap_with_spin_orbit_eV": 0.0, "states_at_fermi_level_with_spin_orbit_per_eV_per_atom": 0.56, "dimensions_of_bonding": 3, "is_polar": false, "nearest_neighbours_Å": {"Ni–Sn": 2.73, "Sn–Ge": 2.91, "Y–Ni": 2.97}, "neighbours": {"Y": "1 Ni at 2.97 Å, 4 Ge at 3.08 Å and 6 Sn (4 at 3.31 and 2 at 3.41 Å)", "Ni": "6 Sn at 2.73 Å and 3 Y at 2.97 Å", "Sn": "2 Ni at 2.73 Å, 2 Ge at 2.91 Å, 2 Sn at 3.10 Å and 6 Y (4 at 3.31 and 2 at 3.41 Å)", "Ge": "3 Sn at 2.91 Å and 6 Y at 3.08 Å"}, "shortest_distances_of_other_pairs_Å": {"Y–Y": 3.97}, "lowest_mixture_of_other_formulas": [{"formula": "YSn2", "space_group": "Cmcm", "share_of_atoms": 0.5, "formation_energy_eV_per_atom": -0.639, "structure_is_from": "the Materials Project"}, {"formula": "YNi2Ge2", "space_group": "I4/mmm", "share_of_atoms": 0.278, "formation_energy_eV_per_atom": -0.717, "structure_is_from": "the Materials Project"}, {"formula": "YGe", "space_group": "Cmcm", "share_of_atoms": 0.222, "formation_energy_eV_per_atom": -0.977, "structure_is_from": "the Materials Project"}], "energy_above_that_mixture_meV_per_atom": 108}, "notes_on_the_results": {"notes": ["The formation energy is relative to hcp Y (ferromagnetic in r²SCAN, unlike the real metal; the moments lower that metal by about 40 meV per Y atom), ferromagnetic fcc Ni, grey Sn and diamond Ge.", "No lower state came from starting with parallel or opposed spins."]}, "run_times": {"relaxation_and_ground_state": ["The learned potential PET-OMat, first guess at the structure, which DFT may not use (9 atoms): 11 s on 4 vCPUs (AMD EPYC).", "r²SCAN single point, 9 runs (9 atoms): from 9 s (324 k-points, light settings) to 66 s (225 k-points, spin-polarised, light settings) on 4 vCPUs (Intel Xeon), summing to 4.7 min.", "r²SCAN single point, 3 runs (18 atoms, spin-polarised, light settings): from 9 s (5×5×5 k-mesh) to 59 s (180 k-points) on 16 vCPUs, summing to 88 s.", "r²SCAN relaxation (9 atoms, 225 k-points, 4 steps): 32 s on 4 vCPUs (Intel Xeon).", "r²SCAN single point with band energies (9 atoms, 270 k-points, bands at 120 k-points): 17 s on 16 vCPUs (Intel Xeon).", "r²SCAN single point with density of states (9 atoms, 112 k-points, 896-point k-mesh for the density of states): 17 s on 4 vCPUs (Intel Xeon).", "r²SCAN+SOC single point with density of states (9 atoms, 112 k-points, 896-point k-mesh for the density of states): 17 s on 16 vCPUs (AMD EPYC).", "Together these used 55 vCPU-minutes."]}}